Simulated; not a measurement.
{"formula": "Mg2Pd6P", "space_group": "Immm", "property": "orbital make-up of the electronic states", "method": {"name": "r²SCAN, with Löwdin's projections of the states", "program": "our DFT code", "known_error": "In our tests on 61 crystals, our DFT code and VASP agreed within 0.05 eV on a centre and 1 point on a share nine times in ten, but another choice of orbitals often changes a share by 10 to 60% of itself, and typically moves a centre by 0.1 eV, or by 0.3 for an early metal's d and 0.7 for a metal's p."}, "notes": ["Our DFT code projects the states on free atoms' orbitals, made orthogonal by Löwdin's method, and our own script averages over energy, so counts and shares are approximate.", "A shell's centre is the mean energy of the middle 80% of its filled states, over all its element's atoms, and its marks are the means around their 10% and 90% points. Its count includes its share of the bonds, so a formally empty shell has one too.", "Energies are from the Fermi level, and states are counted down to −12 eV, or −17 for P 3p. A shell may have gaps between its marks, so its centre is a mean and needn't be a level. Weight in a distant band can pull a mark far out, and the centre too.", "Densities of states are of both spins, and are converged to about 5%, except beside narrow peaks and in dips. Those at the Fermi level are averaged over about 0.1 eV, so beside a steep edge they take in its tail.", "The rest of the states lies in shells that aren't named, such as most elements' outer s, or in no orbital, as between the atoms. Most metals' empty p shells aren't projected on, so their neighbours' counts and shares take in part of that weight."], "values": {"filled_shells": {"Pd 4d": {"electrons_per_atom": 9.4, "centre_eV": -3.38, "lower_mark_eV": -5.3, "upper_mark_eV": -1.7}, "P 3p": {"electrons_per_atom": 3.4, "centre_eV": -6.05, "lower_mark_eV": -7.4, "upper_mark_eV": -1.2}}, "states_at_the_fermi_level_per_eV_per_atom": 0.44, "mean_states_per_eV_per_atom_in_ranges_from_the_fermi_level": {"−1.5 to 0 eV": 0.44, "−0.3 to 0 eV": 0.33, "0 to 0.3 eV": 0.48, "0 to 1.5 eV": 0.31}, "shares_at_the_fermi_level_percent": {"Pd 4d": 50, "P 3p": 17, "the rest": 33}, "states_at_the_fermi_level_per_eV_per_atom_of_its_element": {"Pd 4d": 0.33, "P 3p": 0.66}}, "structure": {"cell": {"a": 5.797, "b": 5.969, "c": 8.302}, "sites": [["Mg", "4i", 0, 0, 0.2474], ["Pd", "4j", 0.5, 0, 0.2657], ["Pd", "8n", 0.2379, 0.2684, 0], ["P", "2b", 0, 0.5, 0.5]], "relaxed_in": "r²SCAN", "starting_structure": "a calculated one from the Alexandria database"}, "ground_state": {"method": "r²SCAN", "program": "our DFT code", "energy_above_hull_meV_per_atom": 23, "magnetic_order": "none"}, "notes_on_the_results": {"notes": ["Within 1.5 eV of the Fermi level the density of states, per eV and atom and averaged over about 0.1 eV, is highest (1.36) at −1.45 eV. Within 1.5 eV of the Fermi level it is lowest (0.11) at −0.50 eV."]}, "run_times": {"this_property": ["Our DFT code, r²SCAN single point with density of states (9 atoms, 8×8×8 k-mesh, 14×14×14 k-mesh for the density of states): 26 s on 16 vCPUs (AMD EPYC)."]}}